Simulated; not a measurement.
{"formula": "ZnRhF6", "space_group": "P-31c", "property": "magnetic ground state among collinear orders", "method": {"name": "r²SCAN", "program": "dft", "known_error": "On insulators without a U in our tests, it told rightly whether a magnet has a net moment or is an antiferromagnet in 124 of 135, missed measured ordered moments by 0.4 μB on average, and gave an order to 9 of 22 that really have none. Its competing phases and elements may have used one too. Put on one zero, their energies agreed within 0.13 meV per atom in nine of ten, but about one magnetic run in fifty ended in another state."}, "notes": ["The moments are spins alone, and a site's is that within a sphere whose radius is about 0.4 of its atom's shortest bond. That holds only a third to three quarters of a 4d or 5d ion's spin."], "caution": "Some of these results are doubtful; see the notes after them.", "values": {"magnetic_order": "antiferromagnetic", "kind_of_order_is_decided_in_this_method": true, "net_moment_μB_per_formula_unit": 0.0, "site_moments_μB": {"Rh": [0.58, -0.58], "F": [0.04, -0.04]}, "list_of_orders": [{"order": "spins opposed in all of the Rh–Rh pairs at 4.62 Å and 2/3 at 4.91 Å", "energy_meV_per_magnetic_atom": -4.5}, {"order": "the ground state's order (spins opposed in all of the Rh–Rh pairs at 4.62 Å and none at 4.91 Å)", "energy_meV_per_magnetic_atom": -4.4}, {"order": "spins opposed in half of the Rh–Rh pairs at 4.62 Å and 2/3 at 4.91 Å", "energy_meV_per_magnetic_atom": -2.5}, {"order": "spins opposed in half of the Rh–Rh pairs at 4.62 Å and none at 4.91 Å", "energy_meV_per_magnetic_atom": -2.2}, {"order": "parallel spins", "energy_meV_per_magnetic_atom": 0}]}, "structure": {"cell": {"a": 4.905, "c": 9.239}, "sites": [["Zn", "2c", "1/3", "2/3", 0.25], ["Rh", "2b", 0, 0, 0], ["F", "12i", 0.0113, 0.3227, 0.1218]], "relaxed_in": "r²SCAN", "starting_structure": "a calculated one from the Alexandria database"}, "ground_state": {"method": "r²SCAN", "program": "dft", "energy_above_hull_meV_per_atom": 6}, "notes_on_the_results": {"notes": ["By their coarse meshes of k-points, the list's energies can be several meV off.", "The crystal lies 6 meV per atom above another structure of this formula, one from the Materials Project in space group R-3.", "Spins are opposed in all of the Rh–Rh pairs at 4.62 Å and in none at 4.91 Å. The spins form alternating (001) layers, 4.6 Å apart.", "This is the lowest state found from eight collinear starts. The list's distances and energies, per Rh, are from rougher runs with fewer k-points, on the structure relaxed from parallel spins. With the full k-points, and relaxed only where that promised a gain, this state lies 4.4 meV per Rh below parallel spins. Relaxing this order promised next to no gain, so its structure is the one to which the parallel start relaxed. The order that is lowest in the list has no final run to set against this one, so the pattern of the opposed spins is in doubt. The list leaves out further states, from −0.1 up.", "Without a U, the gap in r²SCAN of a compound with moments on an open d shell can be several times too narrow.", "The ground state leaves out spin–orbit coupling, which is strong on Rh, and can change or remove the moments, and with them the order and any gap."]}}